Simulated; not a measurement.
{"formula": "MgMn2(PO4)2", "space_group": "Amm2", "property": "effective masses", "method": {"name": "r²SCAN+U without spin–orbit coupling or phonons, as the bare bands' conductivity masses, averaged over each edge's carriers at 300 K", "program": "The DFT code and BoltzTraP2 26.3.1"}, "notes": ["A carrier's mass is the harmonic mean over directions.", "The distance to the next band is the least at one k-point, among the states within 0.1 eV of the edge.", "The moments are held in their order, which a real crystal may have lost at 300 K. Another order, even of nearly the same energy, can halve or double a heavy mass.", "These masses can depend strongly on the U, and with the same U two codes differed by a quarter in one of our tests. Real carriers in such a crystal may hop as small polarons, which are left out.", "Coordinates of k are in the reciprocal axes of the conventional cell.", "The remaining notes are on the crystal's structure and ground state.", "In our tests on oxides of divalent Mn or Ni, the gap in r²SCAN with a U was mostly too narrow, by up to 1.8 eV.", "r²SCAN+U can choose the wrong magnetic order, or give one to a crystal that really has none."], "caution": "Some of these results are doubtful; see the notes after them.", "values": {"electron_mass_mₑ": 0.47, "electron_masses_by_direction_mₑ": {"along b": 0.46, "along c": 0.48, "along a": 0.49}, "electron_density_of_states_mass_mₑ": 0.47, "effective_density_of_conduction_states_at_300_K_per_cm3": 8e+18, "conduction_bottom_at": "Γ", "distance_to_the_next_conduction_band_of_its_spin_eV": 1.23, "hole_mass_mₑ": 6.3, "hole_masses_by_direction_mₑ": {"along b": 3.5, "along c": 8.8, "along a": 14}, "hole_density_of_states_mass_mₑ": 12, "effective_density_of_valence_states_at_300_K_per_cm3": 1e+21, "valence_top_at": "near k = (0.49, 0.68, 0)", "distance_to_the_next_valence_band_of_its_spin_eV": 0.03}, "structure": {"cell": {"a": 6.361, "b": 5.572, "c": 8.35}, "sites": [["Mg", "2a", 0, 0, 0], ["Mn", "4c", 0.268, 0, 0.3364], ["P", "2a", 0, 0, 0.6782], ["P", "2b", 0.5, 0, 0.9716], ["O", "4c", 0.1957, 0, 0.5775], ["O", "4c", 0.2977, 0, 0.0763], ["O", "4d", 0, 0.2204, 0.7988], ["O", "4e", 0.5, 0.227, 0.8671]], "relaxed_in": "r²SCAN+U (U = 1.7 eV on Mn)", "starting_structure": "a calculated one from the Materials Project"}, "ground_state": {"method": "r²SCAN+U", "program": "dft", "energy_above_hull_meV_per_atom": 80, "magnetic_order": "antiferromagnetic"}, "notes_on_the_results": {"notes": ["The remaining notes are on the crystal's structure and ground state.", "Another structure of this formula, one from the Materials Project in space group P-1, lies 47 meV per atom below the crystal."], "on_the_method": {"known_error": "We have no test on magnets or on bands as narrow as its holes', whose masses depend strongly on the functional and the U, and whose real carriers often hop as small polarons."}}, "run_times": {"this_property": ["r²SCAN+U single point with band energies, 6 runs (13 atoms, 288 k-points, spin-polarised): from 23 s (bands at 1 k-point) to 65 s (bands at 320 k-points) on 16 vCPUs (Intel Xeon), summing to 4.5 min.", "BoltzTraP2, band interpolation and Boltzmann transport (13 atoms, 6 bands, 624 irreducible k-points): 14 s on 4 vCPUs (AMD EPYC).", "Together these used 72 vCPU-minutes."]}}